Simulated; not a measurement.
{"formula": "Rb2NiCrSe4", "space_group": "Fddd", "property": "effective masses", "method": {"name": "r²SCAN+rVV10 without spin–orbit coupling or phonons, as the bare bands' conductivity masses, averaged over each edge's carriers at 300 K", "program": "The DFT code and BoltzTraP2 26.3.1"}, "notes": ["A carrier's mass is the harmonic mean over directions.", "The distance to the next band is the least at one k-point, among the states within 0.1 eV of the edge.", "The masses are averaged over magnetic domains.", "The moments are held in their order, which a real crystal may have lost at 300 K. Another order, even of nearly the same energy, can halve or double a heavy mass.", "The remaining notes are on the crystal's structure and ground state.", "r²SCAN's large moments can open a gap in a chalcogenide or pnictide of Fe, Co or Ni that is really a metal, as FeSe is, though a real gap may also be over twice as wide.", "r²SCAN+rVV10 can choose the wrong magnetic order, or give one to a crystal that really has none."], "caution": "Some of these results are doubtful; see the notes after them.", "values": {"electron_mass_mₑ": 21, "electron_masses_by_direction_mₑ": {"along a": 16, "along b": 21, "along c": 30}, "electron_density_of_states_mass_mₑ": 13, "effective_density_of_conduction_states_at_300_K_per_cm3": 1.1e+21, "distance_to_the_next_conduction_band_of_its_spin_eV": 0.0, "hole_mass_mₑ": 4.2, "hole_masses_by_direction_mₑ": {"along b": 1.9, "along a": 6.5, "along c": 24}, "hole_density_of_states_mass_mₑ": 5.9, "effective_density_of_valence_states_at_300_K_per_cm3": 3.6e+20, "distance_to_the_next_valence_band_of_its_spin_eV": 0.0}, "structure": {"origin_choice": 2, "cell": {"a": 5.56, "b": 13.695, "c": 23.934}, "sites": [["Rb", "16g", 0.125, 0.125, 0.4445], ["Ni", "8a", 0.125, 0.125, 0.125], ["Cr", "8b", 0.125, 0.125, 0.625], ["Se", "32h", 0.1177, 0.2793, 0.9305]], "relaxed_in": "r²SCAN+rVV10", "starting_structure": "a calculated one from the Alexandria database"}, "ground_state": {"method": "r²SCAN+rVV10", "program": "dft", "energy_above_hull_meV_per_atom": 77, "magnetic_order": "antiferromagnetic"}, "notes_on_the_results": {"notes": ["The gap of these bands, 0.45 eV, is well under HSE06's, 1.45, but HSE06 can overstate the gaps of such compounds, so either may be the nearer.", "The real crystal may be a metal, without these band edges.", "The magnetic cell is twice as large as the crystal's primitive cell. That folds the bands, so the next band can be the same one, brought from another wavevector.", "The remaining notes are on the crystal's structure and ground state.", "In its magnetic order, a distortion strains the crystal by up to 1.1% and shifts atoms by up to 0.09 Å, which is averaged out in the structure that is given."], "on_the_method": {"known_error": "We have no test on magnets or on bands as narrow as its electrons' and holes', whose masses depend strongly on the functional, and whose real carriers often hop as small polarons."}}, "run_times": {"this_property": ["r²SCAN+rVV10 single point with band energies, 8 runs (32 atoms, 120 k-points, spin-polarised): from 2.2 min (bands at 37 k-points) to 9.3 min (bands at 289 k-points) on 16 vCPUs (Intel Xeon), summing to 47 min.", "BoltzTraP2, band interpolation and Boltzmann transport (32 atoms, 22 bands, 488 irreducible k-points): 8 s on 4 vCPUs (AMD EPYC).", "Together these used 13 vCPU-hours."]}}